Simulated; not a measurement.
{"formula": "FeOF", "space_group": "Pnma", "property": "magnetocrystalline anisotropy and orbital moments", "method": {"name": "r²SCAN with spin–orbit coupling, in the projected form, by second variation, without the spins' canting", "program": "dft", "known_error": "On insulators with first-row d³ or high-spin d⁵ ions in our tests, it missed the measured anisotropy by up to 0.35 meV per magnetic atom. On eight of those in the DFT code, second variation missed by up to 0.13 meV, which was half of that crystal's measured value, and gave the wrong sign for one with a tiny anisotropy. r²SCAN has no unique form for spins that can tilt. On 60 random magnets with small cells, in the DFT code but with older PAW data and coarser k-meshes, the spin–orbit part in its multicollinear form, which we trust less, differed from the projected form's by a median of 21%, and had the other sign for 6."}, "notes": ["The anisotropy is for 0 K, and includes the dipolar energy. We haven't tested the orbital moments against measurements.", "The remaining notes are on the crystal's structure and ground state.", "In our tests on oxides, the gap in r²SCAN with a U missed measured ones by 0.5 eV on average, and was about as often too wide as too narrow.", "r²SCAN+U can choose the wrong magnetic order, or give one to a crystal that really has none."], "caution": "Some of these results are doubtful; see the notes after them.", "structure": {"cell": {"a": 9.577, "b": 3.037, "c": 4.962}, "sites": [["Fe", "4c", 0.1572, 0.25, 0.0218], ["O", "4c", 0.2714, 0.25, 0.3282], ["F", "4c", 0.4683, 0.25, 0.6928]], "relaxed_in": "r²SCAN+U (U = 2.5 eV on Fe)", "starting_structure": "a calculated one from the Materials Project"}, "values": {"anisotropy_constant_MJ_per_m3": 0.46, "anisotropy_energy_meV_per_magnetic_atom": 0.1, "easy_axis": "b", "hard_axis": "c", "direction_is_clear_of_the_known_error": false, "orbital_moments_μB": {"spins along b": {"Fe": 0.015, "O": -0.002}, "spins along a": {"Fe": 0.015, "O": 0.001}}}, "ground_state": {"method": "r²SCAN+U", "program": "dft", "energy_above_hull_meV_per_atom": 19, "magnetic_order": "antiferromagnetic"}, "notes_on_the_results": {"notes": ["In the calculated order, spins are parallel out to 3.04 Å, and opposed in all of the Fe–Fe pairs at 3.38 Å and in all at 3.41 Å. The real crystal's pattern can be another.", "Spin–orbit coupling is added to the collinear state by second variation. In r²SCAN the spin moments within atomic spheres are Fe ±3.74, O ±0.11, F ±0.05 μB. This calculation leaves out the U, so its moments and gap differ from the ground state's. Without spin–orbit coupling, and on a rough k-mesh, the gap is about 1.9 eV.", "The easiest direction comes out as b. Spins along a cost 0.103 meV per magnetic atom more, and along c, the hardest, 0.125. The barrier between the first two is K = 0.46 MJ/m³. In our tests on insulators semilocal functionals have missed by as much as this K, so which direction is easiest is in some doubt.", "In meV per magnetic atom, the energy along a less that along b is made of −0.028 from spin–orbit coupling in second variation and +0.131 from the dipolar fields between the atoms (without a sample's shape). Half the change in each element's spin–orbit energy is Fe −0.024, O −0.006, F +0.004. That splits what two elements cause together equally between them, and would add up to the first part if second order were exact.", "Orbital moments are means over a site's atoms, projected on orthogonalised (Löwdin) atomic orbitals, in second variation, and positive where parallel to the atom's spin.", "The dipolar part is summed over the spin density of the run without spin–orbit coupling. It leaves out each atom's field on itself, taking an atom to be all the points that lie nearest to it. With touching spheres as the atoms, it would be +0.122 meV per magnetic atom, in place of +0.131.", "In its projected form, r²SCAN sees the spin density only along the direction that is being tested, so a tilt of the spins away from that direction has no exchange field. Symmetry lets the spins cant when they lie along some of these directions. The projected form leaves out the energy of that canting, which can exceed the whole anisotropy, and reverse its sign. Second variation in the multicollinear form, which includes canting but can also give an ion a false anisotropy, above all one of spin ½, would make the whole energy along a less that along b +0.144 meV per magnetic atom, in place of +0.103.", "The finest k-mesh has 512 points, with a smearing of 0.05 eV. The directions are compared by their free energies at that smearing. The PAW data and the cutoff, of 627 eV, are the defaults of the DFT code.", "The remaining notes are on the crystal's structure and ground state.", "Another structure of this formula, one from the Materials Project in space group P4_2/m, lies 17 meV per atom below the crystal."]}, "run_times": {"this_property": ["r²SCAN single point (12 atoms, 64 k-points, spin-polarised): 9 s on 4 vCPUs (Intel Xeon).", "NumPy and SciPy, dipolar sum over the spin density: 4 s on 4 vCPUs (Intel Xeon).", "r²SCAN single point with force-theorem magnetic anisotropy, continued from the converged state, 3 runs (12 atoms, 64 k-points, spin-polarised): from 25 s to 1.8 min (512-point k-mesh for the non-self-consistent bands) on 4 vCPUs (Intel Xeon), summing to 3.5 min.", "Together these used 15 vCPU-minutes."]}}